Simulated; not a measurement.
{"formula": "Pd3AuSb8", "space_group": "R-3", "property": "orbital make-up of the electronic states", "method": {"name": "r²SCAN, with Löwdin's projections of the states", "program": "our DFT code", "known_error": "In our tests on 61 crystals, our DFT code and VASP agreed within 0.05 eV on a centre and 1 point on a share nine times in ten, but another choice of orbitals often changes a share by 10 to 60% of itself, and typically moves a centre by 0.1 eV, or by 0.3 for an early metal's d and 0.7 for a metal's p."}, "notes": ["Our DFT code projects the states on free atoms' orbitals, made orthogonal by Löwdin's method, and our own script averages over energy, so counts and shares are approximate.", "A shell's centre is the mean energy of the middle 80% of its filled states, over all its element's atoms, and its marks are the means around their 10% and 90% points. Its count includes its share of the bonds, so a formally empty shell has one too.", "Energies are from the Fermi level, and states are counted down to −12 eV, or −17 for Sb 5s and Sb 5p. A shell may have gaps between its marks, so its centre is a mean and needn't be a level. Weight in a distant band can pull a mark far out, and the centre too.", "Densities of states are of both spins, and are converged to about 5%, except beside narrow peaks and in dips. Those at the Fermi level are averaged over about 0.1 eV, so beside a steep edge they take in its tail.", "The rest of the states lies in shells that aren't named, such as most elements' outer s, or in no orbital, as between the atoms. Most metals' empty p shells aren't projected on, so their neighbours' counts and shares take in part of that weight.", "These states are calculated without spin–orbit coupling, which would split Au 5d and Sb 5p."], "structure": {"cell": {"a": 9.287, "c": 11.389}, "sites": [["Pd", "9d", 0.5, 0, 0.5], ["Au", "3b", 0, 0, 0.5], ["Sb", "6c", 0, 0, 0.1255], ["Sb", "18f", 0.0012, 0.2565, 0.6277]], "relaxed_in": "r²SCAN", "starting_structure": "a calculated one from the Materials Project"}, "values": {"filled_shells": {"Pd 4d": {"electrons_per_atom": 9.2, "centre_eV": -3.96, "lower_mark_eV": -5.4, "upper_mark_eV": -2.7}, "Au 5d": {"electrons_per_atom": 9.5, "centre_eV": -5.54, "lower_mark_eV": -6.5, "upper_mark_eV": -4.2}, "Sb 5s": {"electrons_per_atom": 1.7, "centre_eV": -9.41, "lower_mark_eV": -11.5, "upper_mark_eV": -3.8}, "Sb 5p": {"electrons_per_atom": 3.3, "centre_eV": -3.26, "lower_mark_eV": -7.0, "upper_mark_eV": -0.8}}, "states_at_the_fermi_level_per_eV_per_atom": 0.29, "mean_states_per_eV_per_atom_in_ranges_from_the_fermi_level": {"−1.5 to 0 eV": 0.44, "−0.3 to 0 eV": 0.23, "0 to 0.3 eV": 0.43, "0 to 1.5 eV": 0.41}, "shares_at_the_fermi_level_percent": {"Sb 5p": 65, "Pd 4d": 15, "Sb 5s": 12, "Au 5d": 3, "the rest": 5}, "states_at_the_fermi_level_per_eV_per_atom_of_its_element": {"Pd 4d": 0.18, "Au 5d": 0.12, "Sb 5s": 0.051, "Sb 5p": 0.28}}, "ground_state": {"method": "r²SCAN", "program": "our DFT code", "energy_above_hull_meV_per_atom": 0, "magnetic_order": "none"}, "notes_on_the_results": {"notes": ["Within 1.5 eV of the Fermi level the density of states, per eV and atom and averaged over about 0.1 eV, is highest (0.76) at −0.95 eV. Within 1.5 eV of the Fermi level it is lowest (0.21) at −0.20 eV."]}, "run_times": {"this_property": ["Our DFT code, r²SCAN single point with density of states (12 atoms, 6×6×6 k-mesh, 10×10×10 k-mesh for the density of states): 32 s on 16 vCPUs (AMD EPYC)."]}}